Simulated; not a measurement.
{"material": "amorphous Zr₄₅Ti₂₇Ta₂₁Lu₇ oxide", "nominal_atomic_percent": {"Lu": 2.28, "O": 67.43, "Ta": 6.84, "Ti": 8.79, "Zr": 14.66}, "how_its_cells_were_made": "The learned potential PET-MAD-S 1.6 cooled 6 melts of about 102 atoms (starting temperature 3600 to 4000 K) at 78 to 89 K/ps, with its pressure corrected to DFT's, to 45% of their starting temperature, and then to 300 K in a few ps. VASP, in r²SCAN+rVV10 without spin, then relaxed each glass's atoms and volume at 0 K. Springs kept the hot anions from pairing. So fast a quench leaves more disorder than a real glass has, and the composition may really crystallise or unmix.", "cell": "Number 3 of 6. One cell's values scatter about the glass's.", "atoms_in_the_cell": {"Lu": 3, "O": 70, "Ta": 7, "Ti": 9, "Zr": 15}, "structure": {"method": "A learned potential's quench, last relaxed in r²SCAN+rVV10 by our DFT code.", "cubic_cell_side_angstrom": 10.896, "positions_angstrom": {"Lu": [[6.6, 3.53, 2.09], [10.39, 6.47, 8.55], [3.63, 7.88, 5.99]], "O": [[5.34, 1.86, 1.17], [4.47, 9.06, 4.35], [1.5, 9.75, 0.05], [3.78, 10.26, 10.03], [4.25, 10.33, 1.92], [2.42, 3.72, 6.25], [4.34, 6.43, 7.75], [2.59, 10.37, 5.83], [8.18, 9.07, 5.68], [10.3, 9.85, 1.54], [5.44, 0.64, 3.79], [0.47, 4.15, 9.08], [9.34, 5.68, 10.23], [2.91, 2.05, 10.74], [7.75, 1.28, 1.81], [5.63, 8.58, 6.67], [9.25, 7.98, 0.21], [3.2, 8.96, 7.92], [9.94, 7.47, 6.58], [9.89, 3.58, 5.85], [8.83, 0.27, 7.13], [0.21, 1.53, 6.0], [6.71, 5.7, 2.33], [8.98, 0.03, 10.33], [9.94, 7.83, 4.05], [2.94, 1.51, 2.75], [5.05, 3.42, 6.52], [4.59, 1.34, 8.42], [0.94, 7.43, 1.7], [2.45, 4.98, 0.15], [0.73, 4.11, 1.69], [7.76, 4.28, 0.5], [8.63, 3.3, 3.37], [6.01, 8.37, 9.13], [10.01, 2.67, 0.12], [3.92, 6.69, 2.22], [6.31, 5.74, 9.26], [6.36, 10.24, 0.25], [5.59, 0.21, 6.37], [1.81, 10.11, 3.02], [9.42, 5.76, 2.09], [6.96, 10.6, 8.72], [9.62, 2.27, 8.41], [8.76, 8.39, 8.52], [8.93, 4.82, 7.89], [9.91, 0.52, 3.4], [0.62, 5.53, 6.79], [0.19, 2.79, 3.82], [2.83, 4.11, 3.27], [3.82, 1.77, 5.35], [0.9, 1.5, 1.3], [1.86, 1.69, 7.85], [3.77, 3.77, 8.84], [7.47, 2.94, 6.0], [7.34, 6.27, 6.45], [0.72, 5.53, 3.78], [9.17, 5.58, 4.79], [5.1, 4.23, 0.21], [5.49, 3.36, 4.01], [6.78, 9.49, 2.82], [7.16, 2.38, 9.51], [6.86, 7.55, 0.66], [1.67, 7.8, 5.11], [3.57, 7.39, 10.32], [4.07, 5.88, 5.1], [0.87, 7.69, 9.67], [7.52, 0.78, 4.82], [10.79, 9.96, 5.61], [6.73, 7.53, 4.26], [0.29, 9.95, 8.09]], "Ta": [[1.18, 0.14, 6.82], [3.85, 4.1, 4.92], [9.52, 9.44, 7.1], [6.13, 0.14, 1.86], [5.9, 1.87, 5.35], [0.3, 6.63, 5.25], [6.12, 6.94, 7.86]], "Ti": [[8.33, 4.54, 6.25], [3.62, 2.57, 7.44], [1.56, 2.69, 2.75], [8.31, 1.01, 8.86], [8.17, 6.09, 0.79], [2.62, 8.75, 9.66], [10.03, 4.51, 3.18], [8.31, 7.3, 5.01], [0.14, 8.39, 0.42]], "Zr": [[4.21, 5.53, 9.85], [7.68, 9.05, 10.23], [2.16, 5.83, 2.0], [8.84, 3.76, 9.74], [10.88, 9.61, 3.49], [1.21, 3.27, 10.74], [5.77, 7.42, 2.41], [3.45, 10.87, 4.01], [5.07, 10.13, 8.25], [4.99, 2.46, 10.21], [9.68, 0.91, 1.25], [6.38, 9.73, 4.91], [0.49, 3.37, 7.17], [2.7, 0.25, 0.9], [9.28, 1.82, 4.86]]}}, "density": {"method": "The volume that VASP's r²SCAN+rVV10 gave after the learned potential's quench.", "known_error": "It was 4% from the measured density (root mean square) in 45 oxide glasses and dense films.", "g_per_cm3": 6.05}, "thermal_conductivity": {"method": "Calculated by the harmonic theory of Allen and Feldman, in r²SCAN+rVV10 without spin, by our plane-wave PAW DFT code. That relaxed the cell's atoms again at its volume, to 0.003 eV/Å, and found its force constants by perturbation theory, at 500 eV and Γ. They were interpolated to 4×4×4 wavevectors, with the long-ranged forces of the Born charges. A mode's diffusivity sums its couplings to the others by the heat flux, and we gave that sum's delta function a Gaussian's standard deviation of 1.1 meV, which is four spacings of the lower half of the modes. The modes have Bose–Einstein statistics, and the structure is frozen at every temperature. Anharmonicity, the long free paths of sound waves, any electrons' heat and a film's interfaces are left out.", "known_error": "It usually reads low, and it failed its check on films. For about 55 bulk oxide glasses at room temperature, it gave a median 0.8 of the measured value, and 0.65 to 1.1 for eight in ten. About a quarter of those were measured as diffusivities, which we multiplied by our own heat capacities. For 19 oxide and nitride films the median was 0.8 too, but that range was 0.5 to 1.6, and it predicted the changes between one laboratory's films no better than assuming none. In–Zn and In–Ga–Zn oxides read 0.45 to 0.75, and no oxide of Hf or Zr could be checked. Other temperatures are nearly unchecked, and the cold values can be much lower still, as Si₃N₄'s was at 100 K.", "cautions": ["Some of these results are doubtful; see the notes after them."], "at_300_k_w_per_m_k": 0.93, "along_x_y_and_z_at_300_k_w_per_m_k": [0.942, 0.956, 0.893], "by_temperature_w_per_m_k": {"100 K": 0.437, "150 K": 0.623, "200 K": 0.76, "250 K": 0.859, "300 K": 0.93, "400 K": 1.02, "500 K": 1.07, "600 K": 1.1}, "notes_on_the_results": {"cautions": ["In this cell, some interpolated modes away from Γ are imaginary, and are left out."]}}, "dielectric_response": {"method": "Perturbation theory in r²SCAN+rVV10 by our DFT code, on a shifted 2×2×2 mesh, with the ions' part from the harmonic modes at Γ. One soft mode can dominate that part in a cell.", "known_error": "These weren't themselves checked against measurements. In 356 oxide cells both constants were a median 2% above those of a method in VASP, whose static constant erred by about 25% against measured oxides. That one was 1.6 to 1.8 times too high for five of nine films with much La or Zr, and only 0.4 to 0.6 of the four highest measured constants, those of Nb₂O₅, SrTa₂O₆, LaLuO₃ and a bismuth borate.", "electronic_dielectric_constant": 4.72, "static_dielectric_constant": 22.8, "mean_born_charges_e": {"Lu": 4.18, "O": -2.51, "Ta": 5.73, "Ti": 4.79, "Zr": 5.33}}, "run_times": ["r²SCAN+rVV10 relaxation, perturbation theory with a field and Allen–Feldman sums in our DFT code (104 atoms): 738 s on 16 vCPUs (AMD EPYC)."]}